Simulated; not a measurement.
{"formula": "TeO2", "space_group": "P4_12_12", "property": "surface energy and band edges", "of": {"face": "(1 0 0)", "termination": "Te, with O at 0.53 Å beneath it as cut"}, "method": {"name": "r²SCAN on a slab, with HSE06 for the band edges that are marked so", "program": "dft", "known_error": "In our tests on ten faces, ionisation energies were on average 0.4 eV off in HSE06 and 0.8 in r²SCAN, and up to 1.1 and 1.7 too low (MgO), and seven faces' affinities 0.3 and 0.4 eV off on average, and up to 0.9 and 1.2; the surface energy is untested."}, "notes": ["The cut breaks 5.4 Te–O (2.13 Å) bonds per nm², for the two new faces together.", "The slab is bare and stoichiometric. A learned potential (PET-OMat) chose its cut and starting positions, from which r²SCAN relaxed it, with its middle held. A reconstruction may have been missed.", "The values leave out spin–orbit coupling.", "The remaining notes are on the crystal's structure and ground state.", "The gap in r²SCAN is typically 20 to 30% too narrow, by our tests."], "values": {"surface_energy_J_per_m2": 0.47, "ionisation_energy_eV": 5.99, "electron_affinity_eV": 2.56, "ionisation_energy_hse06_eV": 6.48, "electron_affinity_hse06_eV": 2.32, "gap_at_face_eV": 3.43, "tensile_surface_stress_averaged_over_directions_N_per_m": 0.4, "outer_atoms_move_out_from_slab_middle_A": {"Te": -0.17}}, "structure": {"cell": {"a": 4.845, "c": 7.704}, "sites": [["Te", "4a", 0.0299, 0.0299, 0], ["O", "8b", 0.1389, 0.262, 0.184]], "relaxed_in": "r²SCAN", "starting_structure": "a calculated one from the Materials Project", "slab": {"atoms": 60, "thickness_A": 24.2, "surface_cell": {"a": 4.84, "b": 7.7, "gamma": 90.0}}}, "ground_state": {"method": "r²SCAN", "program": "dft", "energy_above_hull_meV_per_atom": 0, "magnetic_order": "none"}, "notes_on_the_results": {"notes": ["The remaining notes are on the crystal's structure and ground state.", "The crystal's relaxation began in space group P2_12_12_1 with 12 atoms in the primitive cell, and ended within 0.03 Å of the higher symmetry of space group P4_12_12."]}, "run_times": {"this_property": ["The learned potential PET-OMat, first guess at the structure, which DFT may not use (12 atoms): 9 s on 4 vCPUs (AMD EPYC).", "The learned potential PET-OMat, screening and relaxations of candidate slabs, 3 runs (at most 128 atoms): from 59 s (1 face) to 8.1 min (14 faces) on 16 vCPUs (Intel Xeon), summing to 10 min.", "r²SCAN relaxation in a fixed cell, 6 runs (cell with vacuum): from 71 s (24 atoms, 16 k-points, 8 steps) to 8.6 min (60 atoms, 12 k-points, 7 steps) on 16 vCPUs, summing to 21 min.", "r²SCAN single point, 5 runs (cell with vacuum): from 18 s (36 atoms, 15 k-points) to 59 s (60 atoms, 15 k-points) on 16 vCPUs (AMD EPYC), summing to 2.9 min.", "r²SCAN single point, 7 runs: from 8 s (12 atoms, 75 k-points) to 42 s (24 atoms, 25 k-points, cell with vacuum) on 4 vCPUs (AMD EPYC), summing to 2.8 min.", "r²SCAN single point with band energies, 3 runs (cell with vacuum): from 75 s (36 atoms, 25 k-points, bands at 28 k-points) to 3.0 min (60 atoms, 15 k-points, bands at 18 k-points) on 16 vCPUs (AMD EPYC), summing to 7.0 min.", "r²SCAN single point with band energies, 2 runs (12 atoms, bands at 1 k-point): 7 s (32 k-points) and 9 s (54 k-points) on 4 vCPUs (AMD EPYC).", "HSE06 single point with band energies (12 atoms, 32 k-points, bands at 3 k-points): 21 s on 16 vCPUs (AMD EPYC).", "HSE06 single point, 3 runs (cell with vacuum): from 83 s (24 atoms, 9 k-points) to 5.5 min (36 atoms, 6 k-points) on 16 vCPUs, summing to 11 min.", "Together these used 14 vCPU-hours.", "These runs were for 3 cuts of its faces together."]}}